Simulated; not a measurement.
{"formula": "C9H13NO6", "space_group": "P2_1", "property": "orbital make-up of the electronic states", "method": {"name": "r²SCAN+rVV10, with Löwdin's projections of the states", "program": "our DFT code", "known_error": "In our tests on 61 crystals, our DFT code and VASP agreed within 0.05 eV on a centre and 1 point on a share nine times in ten, but another choice of orbitals often changes a share by 10 to 60% of itself, and typically moves a centre by 0.1 eV, or by 0.3 for an early metal's d and 0.7 for a metal's p."}, "notes": ["Our DFT code projects the states on free atoms' orbitals, made orthogonal by Löwdin's method, and our own script averages over energy, so counts and shares are approximate.", "A shell's centre is the mean energy of the middle 80% of its filled states, over all its element's atoms, and its marks are the means around their 10% and 90% points. Its count includes its share of the bonds, so a formally empty shell has one too.", "Energies are from the valence-band top, and states are counted down to −12 eV. A shell may have gaps between its marks, so its centre is a mean and needn't be a level. Weight in a distant band can pull a mark far out, and the centre too.", "The shares of the highest filled and the lowest empty state are means over any states that are degenerate with them. Those within 0.3 eV can differ, since a flatter band nearby can outweigh that state.", "The rest of the states lies in shells that aren't named, such as most elements' outer s, or in no orbital, as between the atoms.", "The remaining notes are on the crystal's structure and ground state.", "In a crystal of molecules, the gap in r²SCAN+rVV10 was typically 35 to 45% narrower than by G₀W₀ in our tests."], "caution": "Some of these results are doubtful; see the notes after them.", "values": {"filled_shells": {"C 2p": {"electrons_per_atom": 2.5, "centre_eV": -4.84, "lower_mark_eV": -8.9, "upper_mark_eV": -2.1}, "H 1s": {"electrons_per_atom": 0.7, "centre_eV": -4.99, "lower_mark_eV": -10.7, "upper_mark_eV": -1.9}, "O 2p": {"electrons_per_atom": 4.6, "centre_eV": -3.46, "lower_mark_eV": -8.3, "upper_mark_eV": -0.5}, "N 2p": {"electrons_per_atom": 3.5, "centre_eV": -4.49, "lower_mark_eV": -10.0, "upper_mark_eV": -0.6}}, "shares_within_0.3_eV_of_the_valence_band_top_percent": {"O 2p": 69, "C 2p": 13, "N 2p": 9, "H 1s": 5, "the rest": 3}, "shares_within_0.3_eV_of_the_conduction_band_bottom_percent": {"C 2p": 52, "O 2p": 32, "H 1s": 4, "N 2p": 2, "the rest": 9}, "shares_of_the_highest_filled_state_percent": {"O 2p": 64, "C 2p": 14, "N 2p": 12, "H 1s": 6, "the rest": 4}, "shares_of_the_lowest_empty_state_percent": {"C 2p": 53, "O 2p": 35, "H 1s": 3, "N 2p": 1, "the rest": 8}}, "structure": {"cell": {"a": 6.656, "b": 11.139, "c": 6.777, "beta": 95.75}, "sites": [["C", "2a", 0.0127, 0, 0.1349], ["C", "2a", 0.0182, 0.6147, 0.741], ["C", "2a", 0.0281, 0.7229, 0.8759], ["C", "2a", 0.1741, 0.5639, 0.4469], ["C", "2a", 0.3014, 0.4863, 0.7498], ["C", "2a", 0.2954, 0.9134, 0.5695], ["C", "2a", 0.3893, 0.2858, 0.5902], ["C", "2a", 0.3976, 0.421, 0.5811], ["C", "2a", 0.444, 0.5174, 0.9296], ["H", "2a", 0.0157, 0.5179, 0.0239], ["H", "2a", 0.1068, 0.127, 0.374], ["H", "2a", 0.1495, 0.307, 0.9674], ["H", "2a", 0.1609, 0.9606, 0.1686], ["H", "2a", 0.1955, 0.9823, 0.6181], ["H", "2a", 0.237, 0.2559, 0.6101], ["H", "2a", 0.2077, 0.838, 0.5029], ["H", "2a", 0.3922, 0.8822, 0.6981], ["H", "2a", 0.3598, 0.5544, 0.0456], ["H", "2a", 0.4362, 0.2465, 0.4548], ["H", "2a", 0.4923, 0.2551, 0.716], ["H", "2a", 0.4461, 0.0838, 0.1079], ["H", "2a", 0.5231, 0.4366, 0.9854], ["O", "2a", 0.0728, 0.6219, 0.3234], ["O", "2a", 0.133, 0.4162, 0.8032], ["O", "2a", 0.1554, 0.2425, 0.0696], ["O", "2a", 0.1785, 0.7794, 0.931], ["O", "2a", 0.2734, 0.4632, 0.4037], ["O", "2a", 0.4108, 0.9684, 0.4255], ["N", "2a", 0.2024, 0.5887, 0.6488]], "relaxed_in": "r²SCAN+rVV10", "starting_structure": "a measured one from the Crystallography Open Database"}, "ground_state": {"method": "r²SCAN+rVV10", "program": "our DFT code", "energy_above_hull_meV_per_atom": 215, "magnetic_order": "none"}, "notes_on_the_results": {"notes": ["What a shell has below the lowest energy that is counted, as in the 2s bands of N, O and F, is left out, so its count can be short. That limit may run through a band here, so the marks and centres of H 1s may depend on it.", "The remaining notes are on the crystal's structure and ground state.", "Its volume ends 7% smaller than in the measured structure from which it began. The calculation leaves out thermal and zero-point expansion."]}, "run_times": {"this_property": ["Our DFT code, r²SCAN+rVV10 single point with density of states (58 atoms, 48 k-points, 405-point k-mesh for the density of states): 2.1 min on 16 vCPUs (AMD EPYC)."]}}